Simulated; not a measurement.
{"material": "amorphous SiO₂/largely crystalline HfO₂ with an oxide layer of 75% Dy and 25% Rb", "family": "dipole layers between amorphous silica and largely crystalline hafnia", "design": {"dopant": "Rb", "codopant": "Dy", "share": 75}, "added_cations_1e14_per_cm2": {"Dy": 5.44, "Rb": 1.81}, "method": "Learned potentials made this structure. NEP89 quenched the two films, and PET-MAD relaxed them, and then, with every mass set to 25 u, melted the middle of the stack at 5000 K, held it at 3200 K for 4.5 ps, cooled it to 1400 K in 9 ps and then to 100 K, and relaxed it. r²SCAN in our DFT code at 500 eV (PAW, Γ point, dipole correction) then relaxed it for up to 12 steps, towards 0.12 eV/Å. Atoms tagged 0 stayed where the potentials put them, and those tagged 2 moved as one body. The undoped stacks' and crystalline oxides' values were calculated beforehand in our DFT code, with the same PAW files. A threshold shift is the vacuum step of a blank, which is the same stack with a layer of HfO₂, less this stack's. The learned potential is poor for open 4f shells, so it melted Y in place of Dy, and only the DFT relaxation tells the two apart. There Dy is trivalent, with its 4f electrons held in the core, so their levels are left out of the gap.", "check_against_measurements": "This method missed its check: for six elements, differences between mean shifts were 0.32 V off, where 0.25 was allowed and predicting no change gives 0.44. That supports a large change's direction, and not its size. The other quantities are unchecked. Measured with Dy alone, in other stacks: about −0.25 V from a 1 nm cap, of which an unknown share reached the interface (Van Elshocht et al., Journal of Vacuum Science and Technology B 27, 209, 2009). No measured shift was compared for Rb.", "limits": "There is no silicon channel, gate metal or fixed charge, and the layer was put at the interface by hand. The potentials have no explicit long-range electrostatics. PET-MAD's energies favour large dipoles more than r²SCAN's do, so it probably exaggerates differences between layers. The slab's free faces can set its gap. The melt's height is fixed by an assumed volume for each oxide, which the added thickness mostly repeats.", "note": "This is one small glass. Its step scatters from glass to glass by 0.6 to 1.2 V, depending on the layer, so only the mean of many is a prediction. A state's shares are as our DFT code divides it among the atoms, and another division would give other shares.", "caution": "Some of these results are doubtful; see the notes after them.", "zero_of_the_shifts": "The blank only adds HfO₂ to HfO₂, which should shift nothing, yet its vacuum step lies 0.26 ± 0.05 V from that of the stack with no layer, for an unknown cause. So the zero of these shifts is unsure by about that much, and those from the blank were mostly more negative than the measured ones.", "threshold_shift_of_all_cells_V": {"mean": -0.789, "standard_error": 0.092, "cells": 127, "mean_from_the_stack_with_no_layer": -0.521}, "r2SCAN": {"vacuum_step_hafnia_less_silica_eV": -0.575, "slab_gap_eV": 4.07, "highest_filled_state_shares": {"O": 0.91, "Si": 0.0, "Hf": 0.08, "Dy": 0.01, "Rb": 0.0}, "lowest_empty_state_shares": {"O": 0.5, "Si": 0.02, "Hf": 0.42, "Dy": 0.04, "Rb": 0.02}, "threshold_shift_V": -0.393, "largest_force_left_eV_per_angstrom": 0.116, "dopants": {"Dy": {"effective_coordination_number": 5.62, "oxygen_bond_angstrom": 2.275, "share_of_its_oxygens_on_Si": 0.52, "share_of_its_oxygens_on_Hf": 0.74}, "Rb": {"effective_coordination_number": 5.62, "oxygen_bond_angstrom": 2.898, "share_of_its_oxygens_on_Si": 0.75, "share_of_its_oxygens_on_Hf": 0.5}}, "Si_O_Si_bridges": 38, "oxygens_on_one_Si": 19, "O_O_bonds": 0}, "structure_from_the_learned_potentials": {"cell_angstrom": [10.5, 10.5, 29.0], "elements": "O O O Si O O Si O O Si Si Si O O Si Si O Si O Si O Si Si Si O O Si O Si O O O Si Si O O Si O O Si O O Si O O O O O O O O O O Si O Si Si O O Si O O O O O O O O Si O O O O Hf Hf O O O O O O O O Hf Hf O O Hf O O O Hf O O O O Hf Hf O O O O Hf O Hf O O O Hf O Hf Hf O O O O O Hf Hf Hf O O O Hf Hf O O Hf O Hf O O O Hf O Hf O O O O Hf O Hf O O Dy Dy O O Dy O O Rb Dy O O Dy O O Dy Rb O", "tags": "011011110011110001000010000011011101011110111101000011001110011110001010212112212221211212111111112222111222212212111221122122111222221121122211111111111111111111", "positions_angstrom": [[9.99, 1.163, 5.387], [5.43, 3.387, 12.16], [8.332, 5.273, 15.55], [6.334, 0.602, 7.176], [10.208, 8.817, 9.366], [9.704, 2.744, 12.229], [9.379, 2.735, 10.6], [10.268, 9.637, 11.818], [8.33, 4.993, 7.879], [7.31, 4.896, 9.143], [1.115, 2.878, 8.815], [4.343, 8.784, 9.79], [8.068, 9.481, 10.614], [0.176, 3.512, 9.966], [10.016, 8.405, 7.767], [2.273, 7.023, 6.997], [2.165, 5.665, 6.098], [0.361, 3.255, 13.292], [5.89, 4.426, 8.463], [10.462, 2.546, 6.176], [2.137, 4.033, 8.168], [7.879, 7.685, 5.953], [6.862, 5.353, 14.838], [8.198, 4.75, 6.262], [9.816, 9.944, 7.266], [5.176, 10.099, 6.624], [4.969, 8.501, 6.846], [7.59, 0.715, 6.158], [5.414, 1.793, 11.894], [7.044, 6.09, 10.122], [8.616, 7.689, 7.391], [0.194, 4.912, 13.396], [4.788, 7.544, 14.32], [9.592, 9.973, 10.391], [2.608, 6.528, 8.522], [8.073, 3.616, 10.084], [9.007, 10.452, 5.941], [5.292, 9.012, 14.008], [3.511, 5.047, 10.765], [6.794, 10.348, 10.17], [2.102, 0.194, 11.745], [3.49, 7.952, 6.402], [5.887, 7.661, 16.96], [1.898, 2.853, 13.087], [3.225, 9.921, 9.511], [6.706, 1.203, 11.082], [8.546, 9.016, 5.19], [4.404, 6.503, 13.157], [6.987, 0.029, 8.541], [0.841, 7.789, 7.046], [8.214, 6.169, 5.419], [1.482, 3.083, 5.815], [3.806, 7.527, 10.622], [1.097, 9.893, 12.707], [6.249, 7.796, 6.108], [5.566, 3.624, 7.064], [2.726, 6.313, 10.148], [4.555, 6.948, 17.537], [1.971, 1.671, 9.457], [2.477, 4.132, 6.583], [10.492, 2.224, 7.758], [9.494, 1.112, 10.165], [5.529, 9.469, 10.633], [5.158, 1.234, 13.423], [0.022, 2.972, 14.922], [5.664, 2.043, 7.376], [4.088, 3.887, 6.436], [4.992, 8.235, 8.435], [2.848, 0.725, 10.417], [6.736, 4.058, 6.015], [1.403, 6.517, 11.025], [9.41, 3.754, 5.832], [3.268, 0.53, 21.797], [0.877, 9.245, 18.427], [1.856, 5.786, 22.282], [0.421, 9.791, 16.507], [2.076, 2.64, 20.046], [8.476, 2.288, 23.761], [8.478, 9.284, 23.762], [4.51, 9.868, 19.393], [0.74, 0.537, 21.996], [5.992, 4.038, 21.997], [0.419, 9.288, 23.808], [2.81, 5.967, 16.65], [9.772, 0.536, 23.388], [0.934, 4.784, 17.173], [5.712, 9.236, 16.634], [1.857, 9.286, 22.282], [3.405, 7.465, 15.2], [8.477, 5.788, 23.764], [9.694, 2.9, 19.259], [7.938, 4.071, 19.537], [4.574, 2.226, 18.993], [3.027, 10.118, 15.288], [8.379, 0.372, 18.218], [2.15, 9.198, 20.079], [0.595, 4.364, 19.125], [5.196, 3.096, 17.052], [8.52, 7.531, 21.804], [3.226, 9.284, 23.755], [8.52, 0.532, 21.805], [0.418, 2.287, 23.809], [1.616, 8.677, 15.37], [7.251, 9.209, 20.155], [10.3, 5.022, 15.449], [5.992, 0.539, 21.996], [3.267, 4.034, 21.798], [0.739, 4.036, 21.994], [4.52, 7.536, 23.383], [2.423, 0.529, 17.707], [7.108, 9.288, 22.289], [1.855, 2.288, 22.281], [7.338, 2.161, 20.174], [5.666, 2.287, 23.81], [3.61, 4.381, 17.684], [4.673, 5.754, 20.042], [6.033, 6.866, 15.381], [4.519, 0.536, 23.382], [9.772, 4.036, 23.388], [9.209, 1.002, 19.781], [9.498, 5.459, 19.194], [0.742, 7.536, 21.995], [5.993, 7.538, 21.998], [3.758, 4.144, 19.774], [4.52, 4.036, 23.382], [5.667, 5.786, 23.81], [7.211, 7.406, 17.807], [4.891, 0.179, 15.214], [0.745, 6.778, 15.193], [7.107, 2.288, 22.288], [3.225, 2.285, 23.752], [3.227, 5.788, 23.753], [0.42, 5.785, 23.808], [9.772, 7.536, 23.387], [2.724, 4.931, 14.934], [8.178, 7.515, 19.588], [3.269, 7.532, 21.797], [5.756, 4.224, 15.309], [2.017, 5.476, 19.987], [8.517, 4.035, 21.805], [7.107, 5.787, 22.29], [5.666, 9.289, 23.809], [2.96, 0.729, 19.53], [9.896, 8.25, 19.092], [0.726, 0.068, 14.12], [6.253, 0.408, 18.761], [2.051, 6.278, 13.112], [6.979, 5.598, 13.281], [5.97, 1.284, 16.62], [3.878, 7.743, 19.645], [1.654, 8.444, 13.242], [7.239, 5.808, 20.245], [8.442, 10.29, 15.503], [5.508, 5.506, 11.549], [4.157, 1.501, 10.911], [0.536, 0.488, 19.383], [3.898, 3.379, 13.894], [6.748, 3.865, 17.992], [3.741, 2.141, 15.636], [1.638, 1.298, 15.834], [9.222, 6.758, 11.62], [1.997, 7.766, 17.411]]}, "structure_after_r2SCAN": {"cell_angstrom": [10.5, 10.5, 29.0], "elements": "O O O Si O O Si O O Si Si Si O O Si Si O Si O Si O Si Si Si O O Si O Si O O O Si Si O O Si O O Si O O Si O O O O O O O O O O Si O Si Si O O Si O O O O O O O O Si O O O O Hf Hf O O O O O O O O Hf Hf O O Hf O O O Hf O O O O Hf Hf O O O O Hf O Hf O O O Hf O Hf Hf O O O O O Hf Hf Hf O O O Hf Hf O O Hf O Hf O O O Hf O Hf O O O O Hf O Hf O O Dy Dy O O Dy O O Rb Dy O O Dy O O Dy Rb O", "tags": "011011110011110001000010000011011101011110111101000011001110011110001010212112212221211212111111112222111222212212111221122122111222221121122211111111111111111111", "positions_angstrom": [[9.99, 1.163, 5.387], [5.332, 3.527, 11.975], [8.036, 5.498, 15.416], [6.334, 0.602, 7.176], [10.149, 8.829, 9.348], [9.548, 2.774, 12.162], [9.327, 2.749, 10.532], [10.232, 9.769, 11.7], [8.33, 4.993, 7.879], [7.31, 4.896, 9.143], [1.105, 2.888, 8.801], [4.323, 8.786, 9.777], [8.018, 9.528, 10.617], [0.171, 3.503, 9.963], [10.016, 8.405, 7.767], [2.273, 7.023, 6.997], [2.165, 5.665, 6.098], [0.147, 3.39, 13.219], [5.89, 4.426, 8.463], [10.462, 2.546, 6.176], [2.137, 4.033, 8.168], [7.879, 7.685, 5.953], [6.569, 5.578, 14.702], [8.198, 4.75, 6.262], [9.816, 9.944, 7.266], [5.176, 10.099, 6.624], [4.969, 8.501, 6.846], [7.59, 0.715, 6.158], [5.344, 1.927, 11.783], [7.014, 6.112, 10.086], [8.616, 7.689, 7.391], [-0.019, 5.04, 13.24], [4.487, 7.714, 14.169], [9.523, 10.029, 10.301], [2.608, 6.528, 8.522], [8.041, 3.625, 10.024], [9.007, 10.452, 5.941], [4.951, 9.183, 13.818], [3.234, 5.096, 10.904], [6.747, 10.395, 10.17], [2.095, 0.348, 11.694], [3.49, 7.952, 6.402], [5.556, 7.874, 16.796], [1.674, 2.934, 13.095], [3.176, 9.889, 9.496], [6.661, 1.267, 11.052], [8.546, 9.016, 5.19], [4.164, 6.585, 13.072], [6.987, 0.029, 8.541], [0.841, 7.789, 7.046], [8.214, 6.169, 5.419], [1.482, 3.083, 5.815], [3.804, 7.497, 10.576], [1.019, 10.081, 12.601], [6.249, 7.796, 6.108], [5.566, 3.624, 7.064], [2.589, 6.372, 10.153], [4.208, 7.184, 17.358], [1.954, 1.642, 9.346], [2.477, 4.132, 6.583], [10.492, 2.224, 7.758], [9.409, 1.154, 10.042], [5.486, 9.5, 10.62], [5.026, 1.42, 13.303], [-0.29, 3.165, 14.826], [5.664, 2.043, 7.376], [4.088, 3.887, 6.436], [4.992, 8.235, 8.435], [2.841, 0.751, 10.333], [6.736, 4.058, 6.015], [1.248, 6.753, 10.917], [9.41, 3.754, 5.832], [2.833, 0.84, 21.573], [0.451, 9.561, 18.217], [1.42, 6.097, 22.058], [0.084, 10.063, 16.285], [1.67, 2.957, 19.826], [8.041, 2.599, 23.537], [8.043, 9.594, 23.538], [4.09, 10.13, 19.178], [0.305, 0.848, 21.772], [5.556, 4.349, 21.773], [-0.017, 9.598, 23.584], [2.476, 6.184, 16.488], [9.337, 0.847, 23.164], [0.58, 5.061, 17.004], [5.377, 9.439, 16.453], [1.421, 9.597, 22.058], [3.098, 7.634, 15.036], [8.042, 6.099, 23.54], [9.303, 3.203, 19.054], [7.56, 4.378, 19.332], [4.208, 2.497, 18.81], [2.769, 10.314, 15.178], [8.01, 0.661, 18.04], [1.716, 9.513, 19.868], [0.219, 4.65, 18.96], [4.854, 3.317, 16.879], [8.084, 7.842, 21.58], [2.791, 9.595, 23.531], [8.085, 0.843, 21.581], [-0.017, 2.598, 23.585], [1.333, 8.91, 15.26], [6.84, 9.497, 19.936], [9.995, 5.248, 15.284], [5.557, 0.85, 21.772], [2.832, 4.344, 21.574], [0.304, 4.347, 21.77], [4.085, 7.847, 23.159], [2.054, 0.85, 17.498], [6.673, 9.598, 22.065], [1.419, 2.598, 22.057], [6.931, 2.468, 19.958], [5.231, 2.598, 23.586], [3.274, 4.612, 17.49], [4.259, 6.056, 19.845], [5.726, 7.062, 15.234], [4.084, 0.846, 23.158], [9.337, 4.347, 23.164], [8.825, 1.315, 19.589], [9.134, 5.762, 19.045], [0.306, 7.847, 21.771], [5.558, 7.849, 21.774], [3.387, 4.436, 19.583], [4.085, 4.347, 23.158], [5.231, 6.097, 23.586], [6.883, 7.612, 17.618], [4.629, 0.356, 15.068], [0.456, 6.98, 14.987], [6.671, 2.598, 22.064], [2.79, 2.596, 23.528], [2.792, 6.099, 23.529], [-0.016, 6.096, 23.584], [9.337, 7.846, 23.163], [2.458, 5.1, 14.803], [7.799, 7.806, 19.405], [2.834, 7.843, 21.573], [5.48, 4.421, 15.117], [1.633, 5.806, 19.766], [8.082, 4.346, 21.581], [6.672, 6.098, 22.066], [5.231, 9.6, 23.585], [2.564, 1.018, 19.322], [9.519, 8.53, 18.904], [0.537, 0.313, 13.934], [5.874, 0.684, 18.626], [1.822, 6.467, 13.038], [6.747, 5.828, 13.148], [5.653, 1.506, 16.492], [3.389, 8.028, 19.397], [1.547, 8.648, 13.149], [6.83, 6.101, 20.024], [8.26, 11.209, 15.32], [5.351, 5.657, 11.434], [4.157, 1.559, 10.733], [0.142, 0.802, 19.15], [3.698, 3.613, 13.682], [6.398, 4.14, 17.77], [3.51, 2.357, 15.404], [1.419, 1.566, 15.573], [9.015, 6.988, 11.67], [1.661, 8.049, 17.246]]}, "notes_on_the_results": {"known_limit": "Where our DFT code holds a lanthanide's 4f shell in the core, it uses pslibrary's PAW files with an added f projector. That projector was set by agreement with VASP, so a repeat in VASP isn't wholly independent. "}, "run_times": ["melt and quench of 2 cells with the learned potential PET-MAD, 64 runs (162 atoms): 2,013 to 7,165 s each on 4 vCPUs (AMD EPYC, Intel Xeon).", "r²SCAN relaxation in our DFT code, 127 runs (162 atoms): 134 to 1,082 s each on 16 vCPUs (AMD EPYC, Intel Xeon).", "HSE06 single point in our DFT code, 4 runs (162 atoms): 441 to 840 s each on 16 vCPUs (AMD EPYC, Intel Xeon)."]}